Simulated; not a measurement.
{"formula": "ReSi", "space_group": "P2_13", "property": "relaxed structure and ground state", "method": {"name": "r²SCANh", "program": "dft", "in_general": "The crystal is relaxed with density functional theory in a plane-wave PAW code, using r²SCANh, a hybrid of r²SCAN with a tenth of exact exchange, with spin. DFT starts from a learned potential's guess (PET-MAD or PET-OMat) where that lies near the starting structure, and from the starting structure too where the guess goes far. A few collinear magnetic orders are tried wherever a moment survives, and the relaxation keeps the starting symmetry unless such an order lowers it. All this is at 0 K, for perfectly ordered crystals, without zero-point energy, spin–orbit coupling, a Hubbard U or long-range dispersion forces. Here r²SCAN relaxes each crystal first and searches its magnetic orders. r²SCANh then relaxes it again on a coarser k-mesh, and its energy is corrected to the usual mesh by the change that r²SCAN shows between the two. That leaves an error of about 2 meV per atom in an insulator, and up to 20 in a metal. Where both functionals give a crystal no moments and a gap of over 0.15 eV, and r²SCAN shows that the coarser mesh displaces its structure, that is corrected in the same way."}, "notes": ["r²SCANh began from r²SCAN's result, and ran on a coarser k-mesh. Its energy is corrected to the usual mesh by the change that r²SCAN shows between the two, which in a metal leaves it uncertain by 5 to 20 meV per atom."], "structure": {"cell": {"a": 4.755}, "sites": [["Re", "4a", 0.1157, 0.1157, 0.1157], ["Si", "4a", 0.4054, 0.4054, 0.4054]], "relaxed_in": "r²SCANh", "starting_structure": "a measured one from the Crystallography Open Database", "before_relaxation": {"space_group": "P2_13", "cell": {"a": 4.775}, "sites": [["Re", "4a", 0.11, 0.11, 0.11], ["Si", "4a", 0.41, 0.41, 0.41]]}}, "values": {"volume_Å3_per_atom": 13.44, "density_g_per_cm3": 13.24, "formation_energy_eV_per_atom": -0.34, "band_gap_eV": 0.0, "magnetic_order": "none"}, "measured": ["Measured at an unlisted temperature: a = 4.775 Å (McNees and Searcy, Journal of the American Chemical Society 77, 5290, 1955; COD 4124670). The relaxed volume is 1.2% smaller. In the measured cell, the relaxed fractional coordinates put every atom within 0.05 Å of its measured place."], "notes_on_the_results": {"notes": ["Relaxed ReSi: space group P2_13, 8 atoms in the primitive cell, 13.44 Å³ per atom, 13.24 g/cm³", "Neighbours: Re has 7 Si (1 at 2.39, 3 at 2.49 and 3 at 2.67 Å) and 6 Re at 2.91 Å. Si has 7 Re (1 at 2.39, 3 at 2.49 and 3 at 2.67 Å). The shortest Si–Si distance is 2.94 Å.", "Formation energy: −0.340 eV per atom, from hcp Re (space group P6_3/mmc) and Si (space group Fd-3m).", "Magnetism: no moments. No lower state with moments came from a search in r²SCAN, or from a start with high spins in r²SCANh.", "r²SCAN had relaxed the crystal to 13.55 Å³ per atom.", "Band gap (r²SCANh): none, so it is a metal."]}, "run_times": {"this_calculation": ["r²SCAN single point, 8 runs (8 atoms): from 3 s (108 k-points) to 9 s (432 k-points, spin-polarised, light settings) on 4 vCPUs (AMD EPYC), summing to 53 s.", "r²SCAN single point, 5 runs (spin-polarised, light settings): from 9 s (8 atoms, 432 k-points) to 24 s (16 atoms, 216 k-points) on 16 vCPUs, summing to 75 s.", "r²SCAN relaxation (8 atoms, 432 k-points, 4 steps): 8 s on 4 vCPUs (AMD EPYC).", "r²SCANh single point, 3 runs (8 atoms, 108 k-points): from 31 s to 74 s (spin-polarised) on 16 vCPUs (Intel Xeon), summing to 2.4 min.", "r²SCANh relaxation (8 atoms, 108 k-points, 4 steps): 29 s on 16 vCPUs (AMD EPYC).", "Together these used 69 vCPU-minutes."]}}